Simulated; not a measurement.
{"formula": "TmS", "space_group": "Fm-3m", "property": "plasma frequency and Fermi velocity", "method": {"name": "r²SCAN", "program": "Our DFT code and BoltzTraP2 26.3.1", "known_error": "In our tests on 28 metals, its plasma frequencies missed the measured ones by 13% in the median and were mostly too high, most of all in the magnets Fe and FeSn, at 1.7 and 2.6 times the measured."}, "notes": ["BoltzTraP2 interpolated the bands from 165 irreducible k-points. The sums over the Fermi surface are at 300 K, without spin–orbit coupling. The plasma frequency is Drude's, unscreened. All electrons are taken to have one mean free path λ, which isn't calculated. Correlations that make electrons heavier are left out.", "The remaining notes are on the crystal's structure and ground state.", "Tm is calculated as trivalent, with its 4f electrons held in the core, so their moment and levels are left out. Its PAW file is pslibrary's, regenerated with an added f projector that was set by agreement with VASP."], "values": {"plasma_frequency_eV": 7.33, "rms_fermi_velocity_1e5_m_per_s": 9.85, "resistivity_times_mean_free_path_1e-16_ohm_m2": 9.54}, "structure": {"cell": {"a": 5.407}, "sites": [["Tm", "4a", 0, 0, 0], ["S", "4b", 0.5, 0.5, 0.5]], "relaxed_in": "r²SCAN", "starting_structure": "a calculated one from the Materials Project"}, "ground_state": {"method": "r²SCAN", "program": "our DFT code", "energy_above_hull_meV_per_atom": 0, "magnetic_order_without_4f_moments": "none"}, "run_times": {"this_property": ["Our DFT code, r²SCAN single point with band energies, 3 runs (2 atoms, 10×10×10 k-mesh): from 4 s (bands at 165 k-points) to 5 s (bands at 72 k-points) on 4 vCPUs (AMD EPYC), summing to 13 s.", "BoltzTraP2, band interpolation and Boltzmann transport, 2 runs (2 atoms, 3 bands): 6 s (72 irreducible k-points) and 7 s (165 irreducible k-points) on 4 vCPUs (Intel Xeon).", "Together these used 1.7 vCPU-minutes."]}}